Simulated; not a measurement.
{"formula": "Ba8Ca", "space_group": "I4/mmm", "property": "relaxed structure and formation energy", "method": {"name": "r²SCAN", "program": "dft", "known_error": "On alloys and other crystals with few anions or none in our tests, it missed measured formation enthalpies by 0.05 eV per atom and volumes by 1.5% on average. Its competing phases and elements may have used any of our builds. Put on one zero, their energies agreed within 0.13 meV per atom in nine of ten, but about one magnetic run in fifty ended in another state."}, "notes": ["A learned potential took the relaxation's first steps, and DFT finished it. No distortion of lower symmetry was looked for, except any that an order of spins or orbitals brings, so the crystal may be unstable against one.", "The hull is built from a list of measured and predicted phases of these elements, in the same method. Most of those were relaxed by a learned potential and then loosely by DFT, which in a few left the potential's cell as it was.", "The states at the Fermi level are averaged over about 0.1 eV.", "A label such as Ba1 counts that element's sites, in the structure's order.", "The formation energy is relative to bcc Ba and fcc Ca.", "Our list of phases has no other structure of this formula, so none was compared."], "caution": "Some of these results are doubtful; see the notes after them.", "values": {"formation_energy_eV_per_atom": 0.014, "energy_above_hull_meV_per_atom": 14, "cohesive_energy_eV_per_atom": 2.03, "band_gap_eV": 0.0, "states_at_fermi_level_per_eV_per_atom": 1.03, "unenhanced_sommerfeld_coefficient_mJ_per_K2_per_mol_of_atoms": 2.42, "density_g_per_cm3": 3.28, "volume_Å3_per_atom": 63.96, "magnetic_order": "ferromagnetic", "kind_of_order_is_decided_in_this_method": false, "net_moment_μB_per_formula_unit": 0.16, "dimensions_of_bonding": 3, "is_polar": false, "nearest_neighbours_Å": {"Ba–Ba": 4.37, "Ba–Ca": 4.4}, "neighbours": {"Ba1": "10 Ba at 4.37 to 4.59 Å and 2 Ca at 4.46 Å [cuboctahedron]", "Ba2": "1 Ca at 4.40 Å and 11 Ba at 4.47 to 4.60 Å [cuboctahedron]", "Ca": "12 Ba (4 at 4.40 and 8 at 4.46 Å) [cuboctahedron]"}, "lowest_mixture_of_other_formulas": [{"formula": "Ba", "share_of_atoms": 0.889}, {"formula": "Ca", "share_of_atoms": 0.111}], "energy_above_that_mixture_meV_per_atom": 14}, "structure": {"cell": {"a": 13.39, "c": 6.421}, "sites": [["Ba", "8h", 0.3367, 0.3367, 0], ["Ba", "8i", 0.3283, 0, 0], ["Ca", "2a", 0, 0, 0]], "relaxed_in": "r²SCAN", "before_relaxation": {"source": "a calculated one from the Alexandria database", "space_group": "I4/mmm", "cell": {"a": 13.234, "c": 6.333}, "sites": [["Ba", "8h", 0.3368, 0.3368, 0], ["Ba", "8i", 0.3287, 0, 0], ["Ca", "2a", 0, 0, 0]]}}, "notes_on_the_results": {"notes": ["The relaxed crystal is itself among the listed phases, one from Alexandria.", "The magnetic order is undecided, since a rougher run with opposed spins, which are slight within the atomic spheres, ended near or below parallel spins and wasn't followed up. DFT often gives a metal weak moments that the real one lacks, so this one's may not be real."]}, "run_times": {"relaxation_and_ground_state": ["The learned potential PET-MAD, first guess at the structure, which DFT may not use (9 atoms): 12 s on 4 vCPUs (AMD EPYC).", "r²SCAN single point, 6 runs (9 atoms): from 6 s (81 k-points, light settings) to 42 s (81 k-points, spin-polarised, light settings) on 4 vCPUs (AMD EPYC), summing to 3.1 min.", "r²SCAN single point, 7 runs (spin-polarised, light settings): from 23 s (18 atoms, 48 k-points) to 10 min (36 atoms, 48 k-points) on 16 vCPUs (AMD EPYC), summing to 14 min.", "r²SCAN relaxation, 5 runs: from 10 s (9 atoms, 160 k-points, 2 steps) to 91 s (18 atoms, 80 k-points, spin-polarised, 5 steps) on 16 vCPUs (AMD EPYC), summing to 3.2 min.", "r²SCAN single point with band energies (9 atoms, 160 k-points, bands at 50 k-points, spin-polarised): 41 s on 16 vCPUs (AMD EPYC).", "Together these used 5.0 vCPU-hours."]}}